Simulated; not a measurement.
{"formula": "Y3Co3Al", "space_group": "Cmcm", "property": "surface energy and work function", "of": {"face": "(0 1 0)", "termination": "2 Y, with Co at 1.10 Å beneath it as cut"}, "method": {"name": "r²SCAN on a slab", "program": "dft", "known_error": "In our r²SCAN tests on four faces of Fe and Ni, work functions were 0.25 to 1.0 eV too low, and Fe's mean surface energy matched measurement; other magnets' are untested."}, "notes": ["The slab was started in the crystal's magnetic order, and no other was tried at the face.", "The surface stress is rough: in our test on one face of a metal, it went from 0.8 to 1.9 N/m with the mesh and the thickness.", "The moments are sizes, for each element's outermost atoms, however deep those lie. Each is within a sphere whose radius is about 0.4 of its atom's shortest bond, so a change in that bond at the face changes the value by that alone.", "The cut isn't flat, but goes round some atoms.", "The cut breaks 22.4 Y–Y (3.46 to 3.53 Å), 18.7 Y–Co (2.91 to 3.25 Å) and 14.9 Y–Al (3.39 Å) bonds per nm², for the two new faces together.", "The slab is bare and stoichiometric. A learned potential (PET-OMat) chose its cut and starting positions, from which r²SCAN relaxed it. A reconstruction may have been missed, and no other thickness was tried.", "The remaining notes are on the crystal's structure and ground state.", "r²SCAN puts the magnetic metals Cr, Fe and Co too low in energy beside many of their compounds, so one that has been made can seem unstable, most of all where that element is among its competing phases.", "r²SCAN can give a metal moments that are too large, or that the real one lacks, and can choose the wrong order."], "values": {"surface_energy_J_per_m2": 1.19, "work_function_eV": 2.41, "tensile_surface_stress_averaged_over_directions_N_per_m": 1.7, "outer_atoms_move_out_from_slab_middle_A": {"Y": -0.25}, "moment_within_spheres_of_topmost_atoms_μB": {"Co": 1.53}, "their_moment_within_spheres_in_the_crystal_μB": {"Co": 1.4}}, "structure": {"cell": {"a": 4.238, "b": 10.191, "c": 12.651}, "sites": [["Y", "4c", 0, -0.012, 0.25], ["Y", "8f", 0, 0.2765, 0.1062], ["Co", "4c", 0, 0.6689, 0.25], ["Co", "8f", 0, 0.4325, 0.5864], ["Al", "4a", 0, 0, 0]], "relaxed_in": "r²SCAN", "starting_structure": "a calculated one from the Alexandria database", "slab": {"atoms": 42, "thickness_A": 15.3, "surface_cell": {"a": 4.24, "b": 12.65, "gamma": 90.0}}}, "ground_state": {"method": "r²SCAN", "program": "dft", "energy_above_hull_meV_per_atom": 7, "magnetic_order": "ferromagnetic"}, "run_times": {"this_property": ["The learned potential PET-OMat, first guess at the structure, which DFT may not use (14 atoms): 8 s on 4 vCPUs (AMD EPYC).", "The learned potential PET-OMat, screening and relaxations of candidate slabs, 3 runs (at most 96 atoms): from 32 s (1 face) to 4.2 min (14 faces) on 16 vCPUs (AMD EPYC), summing to 5.5 min.", "r²SCAN relaxation in a fixed cell, 3 runs (spin-polarised, cell with vacuum): from 40 s (14 atoms, 81 k-points, 5 steps) to 9.2 min (84 atoms, 12 k-points, 6 steps) on 16 vCPUs, summing to 14 min.", "r²SCAN single point, 6 runs (spin-polarised): from 34 s (14 atoms, 845 k-points) to 9.0 min (14 atoms, 930 k-points) on 16 vCPUs, summing to 22 min.", "Together these used 11 vCPU-hours.", "These runs were for 3 cuts of its faces together."]}}